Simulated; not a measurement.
{"material": "LaS on Ge(111)", "family": "metallic compounds on silicon and germanium", "design": {"semiconductor": "Ge", "face": "(111)", "contact": "LaS"}, "name": "LaS on Ge(111)", "semiconductor": "Ge", "semiconductor_face": "(111)", "contact": "LaS", "contact_structure": "relaxed from COD 1539531", "contact_space_group": "Fm-3m", "spin": "none, so any magnetic order is left out", "terminating_element": null, "segregated_element": null, "method": "Periodic cells of alternating semiconductor and contact, each with two interfaces and its own orientation of the contact, which takes the strain. The learned potential PET-MAD chose each cell's endings and arrangement. Our DFT code then relaxed all but the semiconductor's middle in r²SCAN (PAW, 480 eV). A barrier joins r²SCAN's Fermi level to the bulk's HSE06 band edges through the electrostatic potential in that middle, with spin–orbit coupling in the valence edge. It and the interface energy are means of the cell's two interfaces. The interface energy is against the bulk semiconductor and the strained contact, whose strain energy is the learned potential's, at the chemical potentials given, which are in the middle of any range that is left free, and against the pure element for any added atoms. That with no reservoir has each cell at the potentials that favour it least, of those that the two crystals allow. A relaxation has settled once its forces are under 0.12 eV/Å and the next step promises under 0.03 eV, or once they are under 0.35 eV/Å and two steps have gained under 0.03 eV.", "check_against_measurements": {"summary": "This method failed its comparison with measurements on such contacts. Against published barriers of 12 compound contacts on Si and Ge, half of them sputtered nitrides and most with one reading, it was 0.30 eV off (root mean square). The difference between two contacts was 0.36 eV off, which is worse than the 0.26 eV of predicting none, and had the right sign in only 7 of 18 pairs that differ by 0.2 eV or more. Three of the nitrides, including the worst miss, had an amorphous layer at the interface, which the calculation lacks, but it fails without them too. SiGe and interface energies are unchecked. So these values are this method's, and aren't known to be a real contact's.", "properties": {}}, "known_limit": "In the comparison with measurements, six of the seven contacts on Ge whose electron barriers were calculated under 0.35 eV measure 0.49 to 0.60 eV. So a low calculated electron barrier on Ge, or a high one for holes, is probably not a real contact's.", "notes": ["every interface is clean and at 0 K; the search lets the outer 3 to 4 Å of each crystal mix, which for a reactive metal can take up most or all of the contact, as that may be only 11 Å thick", "the search is short and can miss the lowest arrangement, and the barriers have no image lowering or band bending", "the k-mesh is shifted to leave out the zone's centre, so states at a band's very edge aren't sampled; a negative barrier means that the Fermi level lies in the band, and its size is rough", "VASP supplied the band edges' small steps from the k-mesh to the true extrema, and the spin–orbit shift"], "caution": "Some of these results are doubtful; see the notes after them.", "electron_barrier_eV": 0.32, "hole_barrier_eV": 0.33, "hse06_band_gap_eV": 0.65, "interface_energy_J_per_m2": 0.49, "interface_energy_with_no_reservoir_J_per_m2": 1.18, "values_are": "means over the cells", "cells_without_a_result": 0, "barrier_standard_error_eV": 0.16, "barrier_standard_error_is": "from these cells' scatter", "chemical_potentials_against_the_elements_eV": {"Ge": 0.0, "La": -2.44, "S": -2.44}, "cells": [{"contact_face": "(111)", "contact_strains_percent": [-3.6, -3.6], "area_angstrom2": 41.8, "formula": "Ge48La13S12", "electron_barrier_eV": 0.22, "hole_barrier_eV": 0.43, "interface_energy_J_per_m2": 0.44, "k_mesh": [4, 4, 1], "largest_force_eV_per_angstrom": 0.098, "relaxation_settled": true, "thickest_mixed_layer_angstrom": 0.0, "contact_atoms": 25, "contact_atoms_over_3.6_angstrom_from_the_semiconductors": 21, "structure_from_the_learned_potential": {"lattice_angstrom": [[0.0, 6.951, 0.0], [-6.02, -3.476, 0.0], [-0.035, -0.014, 42.194]], "species": ["S", "S", "S", "La", "La", "Ge", "Ge", "Ge", "Ge", "Ge", "Ge", "Ge", "Ge", "Ge", "Ge", "Ge", "Ge", "Ge", "Ge", "Ge", "Ge", "Ge", "Ge", "Ge", "Ge", "Ge", "Ge", "Ge", "Ge", "Ge", "Ge", "Ge", "Ge", "Ge", "Ge", "Ge", "Ge", "Ge", "Ge", "Ge", "Ge", "Ge", "Ge", "Ge", "Ge", "Ge", "Ge", "Ge", "Ge", "Ge", "Ge", "Ge", "Ge", "La", "La", "S", "S", "S", "La", "La", "La", "S", "S", "S", "La", "La", "La", "S", "S", "S", "La", "La", "La"], "cartesian_positions_angstrom": [[-1.991, 3.537, -15.776], [-4.043, -0.025, -15.773], [-5.956, 3.449, -15.773], [-3.998, 4.635, -13.952], [-6.006, 1.161, -13.949], [-3.912, 2.269, -12.001], [-0.079, 2.265, -12.006], [-1.994, -1.054, -12.002], [-5.958, 3.45, -11.064], [-1.994, 3.534, -11.064], [-4.052, -0.028, -11.068], [-6.008, 3.47, -8.606], [-2.0, 3.478, -8.606], [-4.012, -0.005, -8.609], [-2.001, 1.156, -7.793], [-4.007, 4.632, -7.786], [-6.014, 1.156, -7.785], [-2.007, 1.158, -5.325], [-4.013, -2.317, -5.325], [0.0, 4.634, -5.325], [0.0, 2.317, -4.506], [-2.007, 5.793, -4.506], [-4.013, 2.317, -4.506], [0.0, 2.317, -2.048], [-2.007, -1.158, -2.048], [-4.013, 2.317, -2.048], [-4.013, 0.0, -1.229], [0.0, 6.951, -1.229], [-2.007, 3.476, -1.229], [-4.013, 0.0, 1.229], [0.0, 0.0, 1.229], [-2.007, 3.476, 1.229], [-2.007, 1.158, 2.048], [-4.013, 4.634, 2.048], [0.0, 4.634, 2.048], [-2.007, 1.158, 4.506], [-4.013, -2.317, 4.506], [0.0, 4.634, 4.506], [0.0, 2.317, 5.325], [-2.007, 5.793, 5.325], [-4.013, 2.317, 5.325], [-4.019, 2.318, 7.786], [-2.01, 5.794, 7.786], [-6.025, -1.156, 7.795], [-4.013, 0.004, 8.602], [-2.018, 3.48, 8.604], [-6.025, 3.472, 8.603], [-3.969, 0.026, 11.063], [-2.066, 3.502, 11.066], [-6.028, 3.414, 11.063], [-4.113, -2.268, 12.004], [-6.027, 1.05, 12.003], [-1.924, 1.206, 12.006], [-4.022, 2.313, 13.955], [-2.014, 5.786, 13.957], [-6.029, 3.413, 15.775], [-3.974, 0.019, 15.776], [-2.064, 3.495, 15.779], [-4.052, 4.641, 17.567], [-1.988, 1.166, 17.566], [-6.03, 1.116, 17.567], [-2.019, 5.785, 19.31], [-6.035, -1.169, 19.34], [-4.024, 2.306, 19.311], [-6.028, 3.458, 21.098], [-4.025, -0.011, 21.098], [-2.023, 3.472, 21.099], [-4.032, 4.625, 22.89], [-2.02, 1.15, 22.86], [-6.036, 1.146, 22.89], [-2.024, 5.816, 24.628], [-6.066, -1.185, 24.631], [-4.002, 2.29, 24.629]]}, "structure_relaxed_in_r2scan": {"lattice_angstrom": [[0.0, 6.951, 0.0], [-6.02, -3.476, 0.0], [-0.002, -0.009, 42.099]], "species": ["S", "S", "S", "La", "La", "Ge", "Ge", "Ge", "Ge", "Ge", "Ge", "Ge", "Ge", "Ge", "Ge", "Ge", "Ge", "Ge", "Ge", "Ge", "Ge", "Ge", "Ge", "Ge", "Ge", "Ge", "Ge", "Ge", "Ge", "Ge", "Ge", "Ge", "Ge", "Ge", "Ge", "Ge", "Ge", "Ge", "Ge", "Ge", "Ge", "Ge", "Ge", "Ge", "Ge", "Ge", "Ge", "Ge", "Ge", "Ge", "Ge", "Ge", "Ge", "La", "La", "S", "S", "S", "La", "La", "La", "S", "S", "S", "La", "La", "La", "S", "S", "S", "La", "La", "La"], "cartesian_positions_angstrom": [[-2.015, 3.516, -15.704], [-4.05, -0.021, -15.72], [-5.973, 3.457, -15.727], [-4.023, 4.643, -13.94], [-6.029, 1.168, -13.94], [-3.937, 2.276, -11.997], [-0.088, 2.278, -11.989], [-2.012, -1.055, -11.99], [-5.965, 3.449, -11.06], [-2.004, 3.532, -11.055], [-4.056, -0.024, -11.054], [-6.017, 3.477, -8.599], [-2.009, 3.484, -8.595], [-4.019, 0.002, -8.594], [-1.999, 1.157, -7.795], [-4.007, 4.633, -7.783], [-6.013, 1.157, -7.783], [-2.007, 1.158, -5.325], [-4.013, -2.317, -5.325], [0.0, 4.634, -5.325], [0.0, 2.317, -4.506], [-2.007, 5.793, -4.506], [-4.013, 2.317, -4.506], [0.0, 2.317, -2.048], [-2.007, -1.158, -2.048], [-4.013, 2.317, -2.048], [-4.013, 0.0, -1.229], [0.0, 6.951, -1.229], [-2.007, 3.476, -1.229], [-4.013, 0.0, 1.229], [0.0, 0.0, 1.229], [-2.007, 3.476, 1.229], [-2.007, 1.158, 2.048], [-4.013, 4.634, 2.048], [0.0, 4.634, 2.048], [-2.007, 1.158, 4.506], [-4.013, -2.317, 4.506], [0.0, 4.634, 4.506], [0.0, 2.317, 5.325], [-2.007, 5.793, 5.325], [-4.013, 2.317, 5.325], [-4.019, 2.317, 7.786], [-2.012, 5.793, 7.786], [-6.026, -1.158, 7.797], [-4.006, -0.003, 8.597], [-2.008, 3.473, 8.601], [-6.016, 3.466, 8.598], [-3.97, 0.021, 11.059], [-2.058, 3.499, 11.064], [-6.021, 3.418, 11.06], [-4.086, -2.28, 12.002], [-6.013, 1.055, 11.995], [-1.919, 1.194, 11.995], [-4.003, 2.305, 13.953], [-1.997, 5.78, 13.953], [-6.012, 3.43, 15.72], [-3.976, 0.018, 15.735], [-2.056, 3.491, 15.743], [-4.068, 4.663, 17.514], [-1.946, 1.157, 17.49], [-6.029, 1.116, 17.499], [-2.016, 5.781, 19.269], [-6.032, -1.153, 19.302], [-4.008, 2.312, 19.28], [-6.074, 3.496, 21.039], [-4.016, -0.007, 21.059], [-1.958, 3.442, 21.079], [-4.024, 4.626, 22.838], [-2.0, 1.14, 22.816], [-6.016, 1.157, 22.849], [-2.002, 5.822, 24.617], [-6.085, -1.17, 24.627], [-3.963, 2.275, 24.603]]}}, {"contact_face": "(111)", "contact_strains_percent": [-3.6, -3.6], "area_angstrom2": 41.8, "formula": "Ge48La15S12", "electron_barrier_eV": 0.1, "hole_barrier_eV": 0.55, "interface_energy_J_per_m2": 0.48, "k_mesh": [4, 4, 1], "largest_force_eV_per_angstrom": 0.025, "relaxation_settled": true, "thickest_mixed_layer_angstrom": 0.0, "contact_atoms": 27, "contact_atoms_over_3.6_angstrom_from_the_semiconductors": 21, "structure_from_the_learned_potential": {"lattice_angstrom": [[0.0, 6.951, 0.0], [-6.02, -3.476, 0.0], [-2.023, 1.155, 42.763]], "species": ["S", "S", "S", "La", "La", "La", "Ge", "Ge", "Ge", "Ge", "Ge", "Ge", "Ge", "Ge", "Ge", "Ge", "Ge", "Ge", "Ge", "Ge", "Ge", "Ge", "Ge", "Ge", "Ge", "Ge", "Ge", "Ge", "Ge", "Ge", "Ge", "Ge", "Ge", "Ge", "Ge", "Ge", "Ge", "Ge", "Ge", "Ge", "Ge", "Ge", "Ge", "Ge", "Ge", "Ge", "Ge", "Ge", "Ge", "Ge", "Ge", "Ge", "Ge", "Ge", "La", "La", "La", "S", "S", "S", "La", "La", "La", "S", "S", "S", "La", "La", "La", "S", "S", "S", "La", "La", "La"], "cartesian_positions_angstrom": [[-4.003, 4.632, -16.055], [-6.009, 1.157, -16.055], [-1.996, 1.157, -16.055], [-6.009, 3.475, -14.26], [-4.003, -0.001, -14.26], [-1.996, 3.475, -14.26], [-1.991, 5.79, -12.064], [-6.005, -1.162, -12.064], [-3.998, 2.314, -12.064], [-3.997, -0.001, -11.062], [-1.991, 3.474, -11.062], [-6.004, 3.474, -11.062], [-4.008, -0.001, -8.614], [-2.0, 3.473, -8.614], [-6.013, 3.475, -8.614], [-2.001, 1.156, -7.789], [-4.006, 4.633, -7.79], [-6.015, 1.158, -7.79], [-2.007, 1.158, -5.325], [-4.013, -2.317, -5.325], [0.0, 4.634, -5.325], [0.0, 2.317, -4.506], [-2.007, 5.793, -4.506], [-4.013, 2.317, -4.506], [0.0, 2.317, -2.048], [-2.007, -1.158, -2.048], [-4.013, 2.317, -2.048], [-4.013, 0.0, -1.229], [0.0, 6.951, -1.229], [-2.007, 3.476, -1.229], [-4.013, 0.0, 1.229], [0.0, 0.0, 1.229], [-2.007, 3.476, 1.229], [-2.007, 1.158, 2.048], [-4.013, 4.634, 2.048], [0.0, 4.634, 2.048], [-2.007, 1.158, 4.506], [-4.013, -2.317, 4.506], [0.0, 4.634, 4.506], [0.0, 2.317, 5.325], [-2.007, 5.793, 5.325], [-4.013, 2.317, 5.325], [-6.026, -1.158, 7.79], [-2.013, -1.157, 7.79], [-4.018, 2.319, 7.79], [-2.012, 3.477, 8.612], [-4.02, 0.002, 8.612], [-6.026, 3.476, 8.611], [-2.016, 3.474, 11.062], [-6.03, -3.477, 11.062], [-4.023, -0.002, 11.062], [-6.03, 1.156, 12.059], [-4.024, 4.631, 12.059], [-2.017, 1.156, 12.059], [-2.016, 3.473, 14.255], [-6.029, 3.472, 14.255], [-4.022, -0.003, 14.255], [-2.016, 5.79, 16.052], [-6.03, -1.161, 16.052], [-4.023, 2.314, 16.052], [-2.015, 1.155, 17.832], [-4.021, 4.63, 17.832], [-6.028, 1.155, 17.832], [-6.028, 3.472, 19.61], [-2.015, 3.472, 19.61], [-4.022, -0.003, 19.61], [-4.02, 2.312, 21.38], [-6.026, -1.163, 21.38], [-2.013, 5.788, 21.38], [-2.014, 1.154, 23.151], [-4.02, 4.63, 23.151], [-6.027, 1.154, 23.151], [-6.025, 3.47, 24.929], [-2.012, 3.47, 24.929], [-4.019, -0.006, 24.929]]}, "structure_relaxed_in_r2scan": {"lattice_angstrom": [[0.0, 6.951, 0.0], [-6.02, -3.476, 0.0], [-2.045, 1.168, 42.687]], "species": ["S", "S", "S", "La", "La", "La", "Ge", "Ge", "Ge", "Ge", "Ge", "Ge", "Ge", "Ge", "Ge", "Ge", "Ge", "Ge", "Ge", "Ge", "Ge", "Ge", "Ge", "Ge", "Ge", "Ge", "Ge", "Ge", "Ge", "Ge", "Ge", "Ge", "Ge", "Ge", "Ge", "Ge", "Ge", "Ge", "Ge", "Ge", "Ge", "Ge", "Ge", "Ge", "Ge", "Ge", "Ge", "Ge", "Ge", "Ge", "Ge", "Ge", "Ge", "Ge", "La", "La", "La", "S", "S", "S", "La", "La", "La", "S", "S", "S", "La", "La", "La", "S", "S", "S", "La", "La", "La"], "cartesian_positions_angstrom": [[-3.999, 4.63, -16.007], [-6.006, 1.155, -16.007], [-1.993, 1.155, -16.007], [-6.0, 3.468, -14.226], [-3.993, -0.008, -14.226], [-1.986, 3.468, -14.226], [-2.003, 5.794, -12.012], [-6.016, -1.157, -12.012], [-4.01, 2.319, -12.012], [-4.004, -0.001, -11.043], [-1.998, 3.474, -11.043], [-6.011, 3.474, -11.043], [-4.019, 0.005, -8.599], [-2.011, 3.48, -8.599], [-6.024, 3.481, -8.599], [-2.002, 1.158, -7.79], [-4.008, 4.634, -7.79], [-6.016, 1.158, -7.79], [-2.007, 1.158, -5.325], [-4.013, -2.317, -5.325], [0.0, 4.634, -5.325], [0.0, 2.317, -4.506], [-2.007, 5.793, -4.506], [-4.013, 2.317, -4.506], [0.0, 2.317, -2.048], [-2.007, -1.158, -2.048], [-4.013, 2.317, -2.048], [-4.013, 0.0, -1.229], [0.0, 6.951, -1.229], [-2.007, 3.476, -1.229], [-4.013, 0.0, 1.229], [0.0, 0.0, 1.229], [-2.007, 3.476, 1.229], [-2.007, 1.158, 2.048], [-4.013, 4.634, 2.048], [0.0, 4.634, 2.048], [-2.007, 1.158, 4.506], [-4.013, -2.317, 4.506], [0.0, 4.634, 4.506], [0.0, 2.317, 5.325], [-2.007, 5.793, 5.325], [-4.013, 2.317, 5.325], [-6.022, -1.16, 7.793], [-2.009, -1.159, 7.793], [-4.016, 2.316, 7.793], [-1.999, 3.469, 8.605], [-4.006, -0.007, 8.605], [-6.013, 3.469, 8.605], [-2.009, 3.47, 11.051], [-6.022, -3.481, 11.051], [-4.015, -0.005, 11.051], [-6.017, 1.15, 12.021], [-4.01, 4.626, 12.021], [-2.004, 1.15, 12.021], [-2.021, 3.477, 14.239], [-6.034, 3.477, 14.239], [-4.027, 0.001, 14.239], [-2.011, 5.788, 16.025], [-6.025, -1.163, 16.025], [-4.018, 2.312, 16.025], [-2.003, 1.149, 17.804], [-4.009, 4.624, 17.804], [-6.016, 1.149, 17.804], [-6.028, 3.472, 19.569], [-2.015, 3.472, 19.569], [-4.021, -0.003, 19.569], [-4.026, 2.316, 21.358], [-6.032, -1.159, 21.358], [-2.019, 5.792, 21.358], [-2.023, 1.16, 23.146], [-4.03, 4.636, 23.146], [-6.037, 1.16, 23.146], [-6.05, 3.485, 24.909], [-2.037, 3.485, 24.909], [-4.044, 0.009, 24.909]]}}, {"contact_face": "(111)", "contact_strains_percent": [-3.6, -3.6], "area_angstrom2": 97.6, "formula": "Ge112La29S28", "electron_barrier_eV": 0.63, "hole_barrier_eV": 0.03, "interface_energy_J_per_m2": 0.55, "k_mesh": [4, 4, 1], "largest_force_eV_per_angstrom": 0.104, "relaxation_settled": true, "thickest_mixed_layer_angstrom": 0.0, "contact_atoms": 57, "contact_atoms_over_3.6_angstrom_from_the_semiconductors": 49, "structure_from_the_learned_potential": {"lattice_angstrom": [[-2.007, 10.427, 0.0], [-8.027, -6.951, 0.0], [-3.313, -0.548, 42.527]], "species": ["S", "S", "S", "S", "S", "S", "S", "La", "La", "La", "La", "Ge", "Ge", "Ge", "Ge", "Ge", "Ge", "Ge", "Ge", "Ge", "Ge", "Ge", "Ge", "Ge", "Ge", "Ge", "Ge", "Ge", "Ge", "Ge", "Ge", "Ge", "Ge", "Ge", "Ge", "Ge", "Ge", "Ge", "Ge", "Ge", "Ge", "Ge", "Ge", "Ge", "Ge", "Ge", "Ge", "Ge", "Ge", "Ge", "Ge", "Ge", "Ge", "Ge", "Ge", "Ge", "Ge", "Ge", "Ge", "Ge", "Ge", "Ge", "Ge", "Ge", "Ge", "Ge", "Ge", "Ge", "Ge", "Ge", "Ge", "Ge", "Ge", "Ge", "Ge", "Ge", "Ge", "Ge", "Ge", "Ge", "Ge", "Ge", "Ge", "Ge", "Ge", "Ge", "Ge", "Ge", "Ge", "Ge", "Ge", "Ge", "Ge", "Ge", "Ge", "Ge", "Ge", "Ge", "Ge", "Ge", "Ge", "Ge", "Ge", "Ge", "Ge", "Ge", "Ge", "Ge", "Ge", "Ge", "Ge", "Ge", "Ge", "Ge", "Ge", "Ge", "Ge", "Ge", "Ge", "Ge", "Ge", "Ge", "Ge", "La", "La", "La", "La", "S", "S", "S", "S", "S", "S", "S", "La", "La", "La", "La", "La", "La", "La", "S", "S", "S", "S", "S", "S", "S", "La", "La", "La", "La", "La", "La", "La", "S", "S", "S", "S", "S", "S", "S", "La", "La", "La", "La", "La", "La", "La"], "cartesian_positions_angstrom": [[-8.619, -1.84, -16.073], [-3.819, 7.592, -16.038], [-7.95, 2.181, -15.917], [-4.837, -0.413, -15.965], [-5.375, -4.257, -15.958], [-4.31, 3.488, -15.877], [-1.01, 1.23, -15.858], [-1.993, 3.518, -14.175], [-8.67, 4.4, -14.11], [-5.871, 1.4, -13.989], [-3.831, -2.434, -13.955], [-2.03, 5.806, -12.108], [-6.043, -1.15, -12.111], [-1.891, -1.097, -12.092], [-6.049, 5.65, -12.078], [-8.038, 2.295, -11.948], [-3.899, 2.346, -11.924], [-8.11, -4.553, -11.909], [-4.018, 6.954, -11.172], [-5.998, -3.476, -11.132], [-3.964, -0.03, -11.122], [-8.063, -0.042, -11.125], [-8.016, -6.916, -11.026], [-5.994, 3.419, -11.035], [-2.01, 3.591, -10.906], [-4.027, 6.956, -8.685], [-6.001, -3.464, -8.649], [-4.02, -0.014, -8.647], [-8.017, -0.003, -8.65], [-10.021, 3.471, -8.582], [-6.007, 3.465, -8.584], [-2.0, 3.479, -8.496], [-2.01, 8.086, -7.803], [-4.003, -2.318, -7.796], [-8.014, 4.649, -7.792], [-6.015, 1.144, -7.79], [-7.995, -2.306, -7.78], [-2.017, 1.133, -7.78], [-4.021, 4.662, -7.775], [-8.027, -2.317, -5.325], [-2.007, 8.11, -5.325], [-6.02, 1.158, -5.325], [-8.027, 4.634, -5.325], [-2.007, 1.158, -5.325], [-4.013, 4.634, -5.325], [-4.013, -2.317, -5.325], [-6.02, -1.158, -4.506], [-8.027, 2.317, -4.506], [-4.013, 2.317, -4.506], [-6.02, 5.793, -4.506], [-8.027, -4.634, -4.506], [-2.007, 5.793, -4.506], [-2.007, -1.158, -4.506], [-6.02, -1.158, -2.048], [-8.027, 2.317, -2.048], [-4.013, 2.317, -2.048], [-6.02, 5.793, -2.048], [-8.027, -4.634, -2.048], [-2.007, 5.793, -2.048], [-2.007, -1.158, -2.048], [-4.013, 0.0, -1.229], [-6.02, 3.476, -1.229], [-2.007, 3.476, -1.229], [-4.013, 6.951, -1.229], [-6.02, -3.476, -1.229], [-8.027, 0.0, -1.229], [-2.007, 10.427, -1.229], [-4.013, 0.0, 1.229], [-6.02, 3.476, 1.229], [-2.007, 3.476, 1.229], [-4.013, 6.951, 1.229], [-6.02, -3.476, 1.229], [-8.027, 0.0, 1.229], [0.0, 0.0, 1.229], [-2.007, 1.158, 2.048], [-4.013, 4.634, 2.048], [-8.027, -2.317, 2.048], [-2.007, 8.11, 2.048], [-4.013, -2.317, 2.048], [-6.02, 1.158, 2.048], [-8.027, 4.634, 2.048], [-2.007, 1.158, 4.506], [-4.013, 4.634, 4.506], [-8.027, -2.317, 4.506], [-2.007, 8.11, 4.506], [-4.013, -2.317, 4.506], [-6.02, 1.158, 4.506], [-8.027, 4.634, 4.506], [-8.027, -4.634, 5.325], [-2.007, 5.793, 5.325], [-6.02, -1.158, 5.325], [-8.027, 2.317, 5.325], [-2.007, -1.158, 5.325], [-4.013, 2.317, 5.325], [-6.02, 5.793, 5.325], [-2.042, -1.158, 7.775], [-8.019, 2.291, 7.782], [-8.029, -4.605, 7.781], [-1.999, 5.785, 7.789], [-6.034, 5.807, 7.791], [-6.022, -1.155, 7.796], [-4.004, 2.297, 7.805], [-0.011, 0.002, 8.496], [-6.02, 3.48, 8.581], [-4.006, 6.95, 8.584], [-2.009, 3.478, 8.647], [-8.026, -0.018, 8.645], [-6.028, -3.459, 8.646], [-4.032, -0.016, 8.684], [-0.116, 0.041, 10.907], [-6.06, 3.487, 11.027], [-3.962, 6.933, 11.035], [-2.001, 3.412, 11.122], [-7.988, 0.012, 11.121], [-6.018, -3.473, 11.129], [-4.033, -0.015, 11.172], [-8.153, 4.588, 11.908], [-1.985, 8.208, 11.92], [-4.016, 4.599, 11.944], [-3.915, -2.426, 12.076], [-6.031, 1.274, 12.094], [-2.047, 1.135, 12.104], [-8.056, -2.35, 12.105], [-5.842, -1.074, 13.963], [-2.15, 6.024, 13.982], [-6.158, 5.132, 14.102], [-0.05, 0.022, 14.174], [-7.612, 3.213, 15.853], [-3.19, 8.436, 15.883], [-5.037, -3.309, 15.963], [-8.093, -0.921, 15.962], [-3.882, 4.639, 15.916], [-4.49, 0.489, 16.035], [-0.73, 2.045, 16.059], [-5.881, -1.256, 17.87], [-2.174, 0.208, 17.701], [-5.311, 2.739, 17.612], [-6.454, -5.172, 17.752], [-1.585, 4.212, 17.713], [-4.701, 6.754, 17.73], [-8.97, 1.273, 17.7], [-7.354, -3.074, 19.524], [-3.545, -1.567, 19.533], [-6.705, 0.967, 19.484], [-9.894, 3.39, 19.472], [-3.036, 2.397, 19.436], [-6.145, 4.885, 19.445], [-2.403, 6.402, 19.463], [-4.423, 0.597, 21.277], [-0.74, 2.059, 21.26], [-3.877, 4.574, 21.233], [-5.012, -3.391, 21.265], [-8.148, -0.878, 21.262], [-3.266, 8.52, 21.289], [-7.586, 3.073, 21.255], [-5.824, -1.218, 23.046], [-2.139, 0.224, 23.084], [-5.301, 2.757, 23.052], [-6.456, -5.223, 23.01], [-1.614, 4.264, 22.991], [-4.751, 6.719, 23.082], [-8.986, 1.25, 23.078], [-2.977, 2.434, 24.764], [-7.335, -3.046, 24.659], [-2.452, 6.386, 24.806], [-3.587, -1.557, 24.907], [-6.68, 0.894, 24.828], [-9.84, 3.407, 24.807], [-6.219, 4.897, 24.82]]}, "structure_relaxed_in_r2scan": {"lattice_angstrom": [[-2.007, 10.427, 0.0], [-8.027, -6.951, 0.0], [-3.315, -0.563, 42.46]], "species": ["S", "S", "S", "S", "S", "S", "S", "La", "La", "La", "La", "Ge", "Ge", "Ge", "Ge", "Ge", "Ge", "Ge", "Ge", "Ge", "Ge", "Ge", "Ge", "Ge", "Ge", "Ge", "Ge", "Ge", "Ge", "Ge", "Ge", "Ge", "Ge", "Ge", "Ge", "Ge", "Ge", "Ge", "Ge", "Ge", "Ge", "Ge", "Ge", "Ge", "Ge", "Ge", "Ge", "Ge", "Ge", "Ge", "Ge", "Ge", "Ge", "Ge", "Ge", "Ge", "Ge", "Ge", "Ge", "Ge", "Ge", "Ge", "Ge", "Ge", "Ge", "Ge", "Ge", "Ge", "Ge", "Ge", "Ge", "Ge", "Ge", "Ge", "Ge", "Ge", "Ge", "Ge", "Ge", "Ge", "Ge", "Ge", "Ge", "Ge", "Ge", "Ge", "Ge", "Ge", "Ge", "Ge", "Ge", "Ge", "Ge", "Ge", "Ge", "Ge", "Ge", "Ge", "Ge", "Ge", "Ge", "Ge", "Ge", "Ge", "Ge", "Ge", "Ge", "Ge", "Ge", "Ge", "Ge", "Ge", "Ge", "Ge", "Ge", "Ge", "Ge", "Ge", "Ge", "Ge", "Ge", "Ge", "Ge", "La", "La", "La", "La", "S", "S", "S", "S", "S", "S", "S", "La", "La", "La", "La", "La", "La", "La", "S", "S", "S", "S", "S", "S", "S", "La", "La", "La", "La", "La", "La", "La", "S", "S", "S", "S", "S", "S", "S", "La", "La", "La", "La", "La", "La", "La"], "cartesian_positions_angstrom": [[-8.626, -1.832, -16.023], [-3.84, 7.618, -16.011], [-7.952, 2.186, -15.875], [-4.845, -0.401, -15.93], [-5.384, -4.246, -15.934], [-4.316, 3.501, -15.842], [-1.006, 1.227, -15.818], [-1.994, 3.488, -14.116], [-8.62, 4.422, -14.025], [-5.899, 1.368, -13.886], [-3.895, -2.436, -13.885], [-2.038, 5.835, -12.138], [-6.053, -1.161, -12.062], [-1.92, -1.089, -12.118], [-6.034, 5.634, -12.067], [-8.051, 2.295, -11.911], [-3.918, 2.331, -11.888], [-8.11, -4.556, -11.885], [-4.019, 6.964, -11.164], [-5.988, -3.494, -11.115], [-3.973, -0.042, -11.093], [-8.076, -0.048, -11.108], [-8.045, -6.925, -11.026], [-6.002, 3.416, -11.012], [-2.021, 3.608, -10.919], [-4.035, 6.958, -8.681], [-6.003, -3.466, -8.632], [-4.021, -0.013, -8.627], [-8.019, 0.003, -8.633], [-10.021, 3.474, -8.574], [-6.011, 3.464, -8.563], [-2.007, 3.482, -8.502], [-2.015, 8.089, -7.812], [-4.004, -2.32, -7.793], [-8.017, 4.645, -7.792], [-6.015, 1.143, -7.786], [-8.001, -2.308, -7.788], [-2.015, 1.139, -7.786], [-4.022, 4.662, -7.781], [-8.027, -2.317, -5.325], [-2.007, 8.11, -5.325], [-6.02, 1.158, -5.325], [-8.027, 4.634, -5.325], [-2.007, 1.158, -5.325], [-4.013, 4.634, -5.325], [-4.013, -2.317, -5.325], [-6.02, -1.158, -4.506], [-8.027, 2.317, -4.506], [-4.013, 2.317, -4.506], [-6.02, 5.793, -4.506], [-8.027, -4.634, -4.506], [-2.007, 5.793, -4.506], [-2.007, -1.158, -4.506], [-6.02, -1.158, -2.048], [-8.027, 2.317, -2.048], [-4.013, 2.317, -2.048], [-6.02, 5.793, -2.048], [-8.027, -4.634, -2.048], [-2.007, 5.793, -2.048], [-2.007, -1.158, -2.048], [-4.013, 0.0, -1.229], [-6.02, 3.476, -1.229], [-2.007, 3.476, -1.229], [-4.013, 6.951, -1.229], [-6.02, -3.476, -1.229], [-8.027, 0.0, -1.229], [-2.007, 10.427, -1.229], [-4.013, 0.0, 1.229], [-6.02, 3.476, 1.229], [-2.007, 3.476, 1.229], [-4.013, 6.951, 1.229], [-6.02, -3.476, 1.229], [-8.027, 0.0, 1.229], [0.0, 0.0, 1.229], [-2.007, 1.158, 2.048], [-4.013, 4.634, 2.048], [-8.027, -2.317, 2.048], [-2.007, 8.11, 2.048], [-4.013, -2.317, 2.048], [-6.02, 1.158, 2.048], [-8.027, 4.634, 2.048], [-2.007, 1.158, 4.506], [-4.013, 4.634, 4.506], [-8.027, -2.317, 4.506], [-2.007, 8.11, 4.506], [-4.013, -2.317, 4.506], [-6.02, 1.158, 4.506], [-8.027, 4.634, 4.506], [-8.027, -4.634, 5.325], [-2.007, 5.793, 5.325], [-6.02, -1.158, 5.325], [-8.027, 2.317, 5.325], [-2.007, -1.158, 5.325], [-4.013, 2.317, 5.325], [-6.02, 5.793, 5.325], [-2.041, -1.155, 7.784], [-8.02, 2.298, 7.789], [-8.029, -4.609, 7.79], [-1.997, 5.787, 7.789], [-6.03, 5.804, 7.794], [-6.018, -1.153, 7.794], [-4.006, 2.298, 7.815], [-0.008, 0.0, 8.509], [-6.016, 3.482, 8.582], [-4.002, 6.95, 8.571], [-2.008, 3.481, 8.641], [-8.022, -0.017, 8.631], [-6.023, -3.459, 8.635], [-4.032, -0.018, 8.685], [-0.129, 0.048, 10.93], [-6.062, 3.467, 11.036], [-3.958, 6.93, 11.022], [-1.995, 3.407, 11.121], [-7.974, 0.015, 11.099], [-5.993, -3.462, 11.121], [-4.033, 0.001, 11.17], [-8.143, 4.596, 11.898], [-1.972, 8.194, 11.899], [-4.014, 4.595, 11.925], [-3.888, -2.413, 12.074], [-6.037, 1.264, 12.128], [-2.062, 1.149, 12.147], [-8.038, -2.346, 12.07], [-5.849, -1.112, 13.909], [-2.13, 5.99, 13.9], [-6.148, 5.173, 14.046], [-0.02, 0.005, 14.135], [-7.601, 3.217, 15.834], [-3.18, 8.436, 15.876], [-5.033, -3.306, 15.958], [-8.093, -0.922, 15.955], [-3.871, 4.642, 15.897], [-4.509, 0.498, 16.035], [-0.72, 2.048, 16.035], [-5.88, -1.25, 17.805], [-2.178, 0.206, 17.642], [-5.31, 2.763, 17.579], [-6.455, -5.165, 17.701], [-1.59, 4.214, 17.666], [-4.697, 6.768, 17.685], [-8.957, 1.291, 17.656], [-7.355, -3.066, 19.504], [-3.562, -1.563, 19.506], [-6.703, 0.961, 19.467], [-9.905, 3.399, 19.445], [-3.035, 2.397, 19.416], [-6.151, 4.897, 19.43], [-2.402, 6.393, 19.433], [-4.424, 0.599, 21.254], [-0.742, 2.06, 21.242], [-3.879, 4.573, 21.235], [-5.014, -3.393, 21.244], [-8.153, -0.875, 21.244], [-3.269, 8.516, 21.263], [-7.596, 3.075, 21.24], [-5.822, -1.233, 23.03], [-2.129, 0.222, 23.064], [-5.304, 2.75, 23.04], [-6.455, -5.214, 22.993], [-1.604, 4.26, 22.976], [-4.754, 6.718, 23.065], [-8.981, 1.241, 23.062], [-2.985, 2.429, 24.779], [-7.344, -3.055, 24.691], [-2.459, 6.377, 24.809], [-3.575, -1.569, 24.915], [-6.675, 0.882, 24.84], [-9.838, 3.399, 24.811], [-6.227, 4.886, 24.839]]}}], "notes_on_the_results": {"notes": ["at electron barriers under 0.28 eV the Fermi level is inside r²SCAN's own conduction band, whose electrons may hold the barrier up", "the search could add or remove atoms at the chemical potentials given, as if from a reservoir, and the interface energy includes what that gained; had the two crystals been their only source, with pure elements left over, the same cells would give 1.18 J/m², or less if those elements reacted in turn"]}, "run_times": ["structure search with the learned potential PET-MAD, 3 runs (73 to 169 atoms): 266 to 556 s each on 16 vCPUs (AMD EPYC).", "r²SCAN relaxation in our DFT code, 3 runs (73 to 169 atoms): 73 to 210 s each on 16 vCPUs (AMD EPYC).", "r²SCAN single point in our DFT code (73 atoms): 161 s on 16 vCPUs (AMD EPYC).", "r²SCAN single point in our DFT code (75 atoms): 84 s on 16 vCPUs (AMD EPYC).", "r²SCAN single point in our DFT code (169 atoms): 252 s on 60 vCPUs (AMD EPYC)."]}